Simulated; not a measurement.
{"series": "Atoms on a site of Ge, beside a vacancy on a site of Se across the layer, in monolayer GeSe", "what_changes": "what is put in", "about": "These values are gathered from the members' own records, and the series may have further members that aren't given here. A pair of members is compared in the methods that have both. The methods disagree on it if two put it in opposite orders, each by more than any stated margin, and it's otherwise too close to tell if one is within that margin. Signs are counted likewise. A percentage is null where the mean size is within the margin. Agreement between methods doesn't show that they're right.", "quantities": [{"quantity": "the neutral defect's formation energy, with every element from its own phase, in eV", "methods_and_checks": ["Plane-wave DFT, of single defects or pairs in free-standing monolayers, in cells of 72 to 252 sites at Γ, with no spin–orbit coupling. Each charge's lowest shape and spin was searched for, and charged cells are corrected to a lone defect. HSE06, r²SCAN+rVV10 and rev-vdW-DF2 are relaxed on their own lattices. The screened hybrid, whose exact exchange follows the sheet's screening, is a single point on HSE06's structure. X_Y is X on a site of Y, v a vacancy, ad an adatom and i an interstitial. The levels missed their lab check, by about 15% of the gap against 12 that were measured on substrates, and ordered those no better than chance. HSE06's type of doping was right in 24 of 26 cases. No formation energy was checked against a measurement."], "members": [{"member": "v_Ge–v_Se(across)", "HSE06": 1.52, "r²SCAN+rVV10": 1.58, "rev-vdW-DF2": 1.45}, {"member": "Sn_Ge–v_Se(across)", "HSE06": 1.61, "r²SCAN+rVV10": 1.59, "rev-vdW-DF2": 1.7}], "agreement": {"margin": 0.1, "all methods": {"on_each_member's_sign": {"agree": 2, "disagree": 0}, "on_each_pair's_order": {"agree": 0, "disagree": 0, "too_close_to_tell": 1}}, "r²SCAN+rVV10 against HSE06": {"on_each_member's_sign": {"agree": 2, "disagree": 0}, "on_each_pair's_order": {"agree": 0, "disagree": 0, "too_close_to_tell": 1}, "mean_difference": 0.02, "mean_absolute_difference_as_percent_of_the_mean_size": 2.6, "mean_absolute_difference_in_changes_between_members_as_percent_of_their_mean_size": null}, "rev-vdW-DF2 against HSE06": {"on_each_member's_sign": {"agree": 2, "disagree": 0}, "on_each_pair's_order": {"agree": 0, "disagree": 0, "too_close_to_tell": 1}, "mean_difference": 0.01, "mean_absolute_difference_as_percent_of_the_mean_size": 5.1, "mean_absolute_difference_in_changes_between_members_as_percent_of_their_mean_size": null}}}, {"quantity": "the (0/-1) level, in eV above the middle of each method's own gap", "methods_and_checks": ["Plane-wave DFT, of single defects or pairs in free-standing monolayers, in cells of 72 to 252 sites at Γ, with no spin–orbit coupling. Each charge's lowest shape and spin was searched for, and charged cells are corrected to a lone defect. HSE06, r²SCAN+rVV10 and rev-vdW-DF2 are relaxed on their own lattices. The screened hybrid, whose exact exchange follows the sheet's screening, is a single point on HSE06's structure. X_Y is X on a site of Y, v a vacancy, ad an adatom and i an interstitial. The levels missed their lab check, by about 15% of the gap against 12 that were measured on substrates, and ordered those no better than chance. HSE06's type of doping was right in 24 of 26 cases. No formation energy was checked against a measurement."], "members": [{"member": "v_Ge–v_Se(across)", "note": "HSE06's gap is 1.91 eV.", "HSE06": 0.5, "screened hybrid": 0.4, "r²SCAN+rVV10": 0.38, "rev-vdW-DF2": 0.49}, {"member": "Sn_Ge–v_Se(across)", "note": "HSE06's gap is 1.91 eV.", "HSE06": 0.63, "screened hybrid": 0.53, "r²SCAN+rVV10": 0.54, "rev-vdW-DF2": 0.29}], "agreement": {"margin": 0.1, "all methods": {"on_each_member's_sign": {"agree": 2, "disagree": 0}, "on_each_pair's_order": {"agree": 0, "disagree": 1}}, "screened hybrid against HSE06": {"on_each_member's_sign": {"agree": 2, "disagree": 0}, "on_each_pair's_order": {"agree": 1, "disagree": 0}, "mean_difference": -0.1, "mean_absolute_difference_as_percent_of_the_mean_size": 17.7, "mean_absolute_difference_in_changes_between_members_as_percent_of_their_mean_size": 0.0}, "r²SCAN+rVV10 against HSE06": {"on_each_member's_sign": {"agree": 2, "disagree": 0}, "on_each_pair's_order": {"agree": 1, "disagree": 0}, "mean_difference": -0.105, "mean_absolute_difference_as_percent_of_the_mean_size": 18.6, "mean_absolute_difference_in_changes_between_members_as_percent_of_their_mean_size": 23.1}, "rev-vdW-DF2 against HSE06": {"on_each_member's_sign": {"agree": 2, "disagree": 0}, "on_each_pair's_order": {"agree": 0, "disagree": 1}, "mean_difference": -0.175, "mean_absolute_difference_as_percent_of_the_mean_size": 31.0, "mean_absolute_difference_in_changes_between_members_as_percent_of_their_mean_size": 253.8}}}]}